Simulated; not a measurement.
{"formula": "Bi4Ti3O12", "space_group": "Pc", "property": "dielectric response", "method": {"name": "r²SCAN perturbation theory, at 0 K", "program": "dft", "known_error": "In our tests of r²SCAN on salts of Pb or Bi, without spin–orbit coupling, the static permittivity was typically 17% from the measured one and up to 68% (12 crystals), and no electronic permittivity under 10 was compared with a measurement."}, "notes": ["r²SCAN can greatly overstate the polar distortion of a salt of Pb or Bi, and the frequencies and the static permittivity may then be well off.", "The indices and the reflectance, at normal incidence, hold well below the gap and above the vibrations, and the polarisability is by Clausius and Mossotti's relation. A single permittivity is a mean over directions, and the single index and the reflectance follow from the mean electronic permittivity. The principal indices are listed lowest first, and the birefringence is their spread.", "Tensors have x along a and y in the plane of a and b, and a Born tensor is that of the atom at its site's listed position, with a row for each direction of the field. An element's sites are numbered in the structure's order.", "The listed frequencies are harmonic, at Γ and transverse, with each degenerate set given once. Stability away from Γ wasn't calculated.", "The static permittivity is for a cell that keeps its shape, so it leaves out any part from a piezoelectric strain.", "The remaining notes are on the crystal's structure and ground state.", "With spin–orbit coupling a gap in r²SCAN is usually too narrow, so it needn't be nearer the real one than the gap without."], "caution": "The crystal's structure or ground state is in some doubt; see the notes after the results.", "values": {"static_permittivity": 83.9, "electronic_permittivity": 6.25, "ionic_permittivity": 77.6, "refractive_index": 2.5, "principal_refractive_indices": [2.462, 2.476, 2.561], "birefringence": 0.099, "reflectance_below_the_gap": 0.184, "electronic_polarisability_Å3_per_formula_unit": 37.2, "static_permittivity_tensor": [[98.5, 0, 3.3], [0, 102, 0], [3.3, 0, 50.9]], "electronic_permittivity_tensor": [[6.07, 0, -0.03], [0, 6.56, 0], [-0.03, 0, 6.12]], "born_charges_e": [{"site": "Bi1", "mean": 4.75, "tensor": [[4.56, 0.86, 0.46], [0.47, 4.8, -0.16], [0.03, -0.18, 4.9]]}, {"site": "Bi2", "mean": 4.71, "tensor": [[4.58, 0.78, -0.51], [0.41, 4.83, 0.24], [-0.15, 0.38, 4.73]]}, {"site": "Bi3", "mean": 4.8, "tensor": [[4.62, -0.08, -0.22], [0.17, 5.22, 0.07], [0.06, -0.12, 4.58]]}, {"site": "Bi4", "mean": 4.92, "tensor": [[4.56, -0.17, 0.03], [-0.03, 5.3, -0.24], [-0.27, -0.23, 4.9]]}, {"site": "Ti1", "mean": 5.53, "tensor": [[5.64, -0.36, -0.44], [-0.34, 5.8, -0.25], [-0.12, 0.04, 5.14]]}, {"site": "Ti2", "mean": 5.84, "tensor": [[5.24, -0.44, -0.27], [0.05, 6.75, 0.18], [-0.12, -0.15, 5.53]]}, {"site": "Ti3", "mean": 5.64, "tensor": [[5.43, -0.34, 0.67], [-0.46, 6.03, 0.23], [0.24, -0.15, 5.45]]}, {"site": "O1", "mean": -2.89, "tensor": [[-2.79, -0.16, 0.27], [-0.46, -2.97, 0.06], [0.22, -0.24, -2.91]]}, {"site": "O2", "mean": -2.9, "tensor": [[-2.7, -0.21, -0.15], [-0.37, -2.97, -0.31], [-0.11, 0.07, -3.04]]}, {"site": "O3", "mean": -2.86, "tensor": [[-4.68, 1.0, 0.1], [0.95, -2.03, 0.31], [-0.15, 0.37, -1.88]]}, {"site": "O4", "mean": -3.05, "tensor": [[-2.14, -0.94, 0.01], [-0.8, -3.86, 1.27], [-0.05, 1.37, -3.16]]}, {"site": "O5", "mean": -3.04, "tensor": [[-2.21, -0.5, 0.56], [-0.65, -3.55, 0.65], [0.46, 0.58, -3.36]]}, {"site": "O6", "mean": -3.04, "tensor": [[-3.55, -0.41, 0.39], [-0.4, -2.86, -0.56], [0.19, -0.56, -2.72]]}, {"site": "O7", "mean": -3.12, "tensor": [[-2.45, -0.27, 0.13], [-0.39, -4.1, -1.57], [-0.09, -1.52, -2.81]]}, {"site": "O8", "mean": -3.17, "tensor": [[-2.26, 0.6, 0.5], [0.74, -3.86, -1.51], [0.57, -1.36, -3.4]]}, {"site": "O9", "mean": -3.06, "tensor": [[-3.27, -0.44, -0.47], [-0.45, -2.89, 0.45], [-0.32, 0.59, -3.01]]}, {"site": "O10", "mean": -3.09, "tensor": [[-1.99, -0.29, -0.27], [-0.36, -3.6, -0.85], [-0.14, -0.74, -3.69]]}, {"site": "O11", "mean": -3.04, "tensor": [[-2.29, -0.44, 0.23], [-0.26, -3.89, -1.52], [0.45, -1.6, -2.94]]}, {"site": "O12", "mean": -2.94, "tensor": [[-4.32, 1.17, -1.01], [1.11, -2.17, -0.01], [-0.69, -0.09, -2.32]]}], "infrared_active_frequencies_cm-1": [34, 34, 43, 49, 51, 58, 64, 67, 71, 72, 74, 74, 78, 78, 92, 99, 100, 104, 106, 110, 124, 130, 132, 137, 143, 144, 148, 150, 162, 167, 177, 182, 184, 187, 194, 199, 201, 211, 212, 219, 220, 227, 233, 235, 239, 242, 253, 255, 255, 268, 269, 271, 272, 278, 289, 291, 295, 303, 311, 313, 321, 327, 329, 329, 336, 353, 355, 357, 369, 370, 371, 374, 381, 385, 390, 391, 399, 400, 404, 409, 416, 438, 441, 444, 458, 459, 465, 479, 484, 486, 492, 508, 511, 516, 519, 530, 543, 547, 554, 558, 560, 586, 609, 649, 656, 682, 774, 791, 792, 817, 852], "permittivity_that_each_adds": [4.81, 5.67, 19.8, 0.01, 0.68, 0.96, 0.0, 0.1, 0.17, 0.06, 0.07, 3.58, 0.45, 0.14, 0.01, 4.3, 8.52, 0.16, 0.05, 1.03, 0.47, 4.44, 2.63, 0.06, 0.83, 0.28, 0.19, 0.02, 0.05, 0.12, 0.56, 0.05, 0.03, 0.22, 0.0, 0.0, 0.2, 0.27, 0.0, 0.0, 0.02, 0.73, 0.08, 0.02, 0.43, 4.68, 0.25, 0.34, 1.19, 0.08, 0.24, 0.29, 0.35, 3.02, 0.0, 0.01, 0.03, 0.44, 0.01, 0.38, 0.01, 0.01, 0.04, 0.12, 0.22, 0.03, 0.01, 0.0, 0.2, 0.0, 1.42, 0.34, 0.01, 0.0, 0.0, 0.0, 0.05, 0.01, 0.0, 0.0, 0.0, 0.0, 0.04, 0.12, 0.05, 0.0, 0.0, 0.01, 0.0, 0.25, 0.0, 0.05, 0.12, 0.04, 0.01, 0.0, 0.02, 0.25, 0.0, 0.02, 0.21, 0.0, 0.05, 0.07, 0.03, 0.02, 0.0, 0.0, 0.13, 0.0, 0.01], "other_optical_frequencies_cm-1": [], "highest_polar_longitudinal_frequency_cm-1": 864}, "measured": ["Measured on Bi4Ti3O12 (phase not stated): refractive index 2.6725 (at 589 nm).", "Measured on Bi4Ti3O12 (phase not stated): refractive index 2.59 (single crystal).", "Measured on Bi4Ti3O12 (phase not stated): static permittivity 108 (ceramic).", "Measured on Bi4Ti3O12 (phase not stated): static permittivity 112 (298 K, at 1 kHz)."], "structure": {"cell": {"a": 16.788, "b": 5.411, "c": 5.464, "beta": 99.34}, "sites": [["Bi", "2a", 0, 0.227, 0], ["Bi", "2a", 0.154, 0.2712, 0.5817], ["Bi", "2a", 0.446, 0.2465, 0.7438], ["Bi", "2a", 0.7114, 0.25, 0.8806], ["Ti", "2a", 0.3226, 0.2508, 0.2317], ["Ti", "2a", 0.5814, 0.2524, 0.3575], ["Ti", "2a", 0.8346, 0.2521, 0.4901], ["O", "2a", 0.0782, 0.4896, 0.8176], ["O", "2a", 0.0784, 0.01, 0.3177], ["O", "2a", 0.2183, 0.3041, 0.1861], ["O", "2a", 0.3347, 0.0352, 0.5379], ["O", "2a", 0.3585, 0.4839, 1.0007], ["O", "2a", 0.4656, 0.1856, 0.3481], ["O", "2a", 0.5661, 0.4634, 0.6677], ["O", "2a", 0.6004, 0.0265, 0.1247], ["O", "2a", 0.6984, 0.3228, 0.4673], ["O", "2a", 0.8, 0.0281, 0.2179], ["O", "2a", 0.8276, 0.4516, 0.8028], ["O", "2a", 0.9397, 0.1909, 0.5528]], "relaxed_in": "r²SCAN", "starting_structure": "a calculated one from the Materials Project"}, "ground_state": {"method": "r²SCAN", "program": "dft", "energy_above_hull_meV_per_atom": 0, "magnetic_order": "none"}, "notes_on_the_results": {"notes": ["Of the 77.6 that the ions add to the mean permittivity, 19.8 comes from the vibration at 43 cm⁻¹ (kinetic energy 67% Bi and 25% O) and 8.52 from that at 100 cm⁻¹ (45% O, 42% Bi and 13% Ti). The lowest vibration that adds 0.1 or more is at 34 cm⁻¹ (88% Bi), and adds 4.81. The polar vibrations' mean frequency, weighted by what each adds and taken over inverse squares, is 57 cm⁻¹.", "The lowest optical vibration's kinetic energy is 88% Bi, and the highest one's 75% O and 25% Ti.", "The remaining notes are on the crystal's structure and ground state.", "The ground state's band edges weren't searched for again with spin–orbit coupling, so its gap with that may be too wide.", "Without spin–orbit coupling, a wide gap in r²SCAN of an oxide of Bi is typically within about 10% of the measured edge of absorption."]}, "run_times": {"this_property": ["r²SCAN DFPT Γ-point phonons, permittivity and Born charges with their ground state (38 atoms, 40 k-points, 96-point k-mesh for the field's response in a reduced basis): 58 min on 16 vCPUs (AMD EPYC)."]}}